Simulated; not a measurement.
{"molecule": "Mn(OAc)2", "what": "How bis(acetato)manganese ionises, takes up an electron and breaks into ions, in the gas", "formula": "C4H6MnO4", "ligands": {"OAc": "acetato"}, "about": "Each species is calculated as one molecule in vacuum, in its lowest form found. Molecules are chosen to fill series, and some have never been made.", "series": ["The ions of M(OAc)2, in the gas", "The ions of MnX2, in the gas", "Ions by the loss of OAc from M(OAc)2, in the gas", "Ions by the loss of X from MnX2, in the gas"], "method": {"program": "PySCF 2.15.1, with density fitting. Our own code converges most of its orbitals, by direct minimisation, moves the atoms, and does some of its sums in a faster order.", "structures": "Relaxed in ωB97X-D3(BJ) and def2-TZVP (def2-SVP on C and H past 12 atoms), with core potentials beyond Kr, and with diffuse s and p functions for an anion. Differences of its forces gave the harmonic vibrations. Hirshfeld's charges and spins rest on spherical, spin-restricted Hartree–Fock atoms in their ground configurations, with fractional fillings.", "search": "A neutral's shapes, conformers and spins were searched with the learned potential OrbMol-v2, and then with DFT. Each ion was relaxed in its likely spins, first in def2-SVP, from the neutral's structure, from forms that the potential proposed and, with up to 8 atoms, from stretched and bent ones. It's the lowest form that any start reached, even if its bonds changed. Other isomers weren't searched for, and may lie lower.", "energies": "Differences of single points on those structures, with all electrons and scalar relativity (X2C), in x2c-TZVPPall with diffuse s, p and d functions (on H, x2c-TZVPall with a diffuse s). Each electronic state is the lowest found in ωB97X-D3(BJ), and the other methods start from it. Open shells are unrestricted, and so is a singlet where that was found to lower it. The main method is ωB97M-V, whose VV10 term is added after convergence, and B2GP-PLYP is a double hybrid. Each species has the spin that is lowest in ωB97M-V, unless all three other functionals put another lower. PBE0, and r²SCAN more so, tend to spread a hole or an extra electron too widely, which makes such ions too stable. An anion counts only if it holds its electron, in ωB97M-V and at its own structure, since the energy of one that doesn't depends on the basis.", "shared_terms": "Every method's value includes the same spin–orbit shift, from two-component X2C with Boettger's screening, in a split-valence basis, with 30% exact and 70% non-collinear Slater exchange, whose spin part is scaled where a transition metal's spin would otherwise change. In tests that scaling itself lowered a state by up to 0.14 eV (2% of an ionisation energy), and which states had it isn't recorded. The shift can also miss much of a degenerate level's lowering, which matters most in small radicals of heavy metals. Adiabatic values and thresholds are for 0 K, with the same unscaled zero-point energies. Vertical ones have none. An affinity is positive where the anion lies below the neutral.", "neutrals_whose_search_was_refined_in_PBE0-D3(BJ)_in_dft": ["Mn(OAc)2", "Mn(OAc)", "OAc"]}, "checks_against_measurements": ["On 24 measured vertical ionisation energies of transition metals' compounds (d⁰ and d¹⁰ halides and oxides, metallocenes and two carbonyls), ωB97M-V is off by a mean of 0.22 eV (2.3%), which passes the limit of 5% that was set beforehand, as do its trends. It had no case like this one, so this counts as unchecked.", "On 23 measured adiabatic ionisation energies of transition metals' compounds (small oxides, carbonyls, Cp compounds and three monofluorides), ωB97M-V is off by a mean of 0.22 eV (2.9%), which passes the limit of 5% that was set beforehand, as do its trends. It had no case like this one, so this counts as unchecked.", "On 36 measured adiabatic electron affinities of transition metals' compounds (mostly oxides and carbonyls, with only two halides), ωB97M-V is off by a mean of 0.20 eV (9.8%), which passes the limit of 12% that was set beforehand, as do its trends. It had no case like this one, so this counts as unchecked.", "On 14 measured vertical detachment energies (two thirds of them of metal halides' closed-shell anions), ωB97M-V is off by a mean of 0.13 eV (2.7%), but that is too few to judge. It gave no value for 1 more. Its mean signed error is -2.0%, and its largest is 0.22 eV. Its differences between related molecules are 17% off, and 5 of the 5 that are clearly not zero have the right sign. The other methods' mean errors are PBE0-D3(BJ) 11.1% on 14, r²SCAN-D4 15.0% on 14, B2GP-PLYP-D3(BJ) 5.4% on 14, CCSD(T) 1.2% on 14.", "On 16 measured thresholds of dissociative ionisation (of halomethanes, three hydrides and three carbonyls), ωB97M-V is off by a mean of 0.25 eV (2.1%), which passes the limit of 3% that was set beforehand, as do its trends. It had no case like this one, so this counts as unchecked.", "Vertical affinities and the other thresholds have no check of their own."], "check_of_the_search": "120 of these molecules, of up to 25 atoms, were drawn at random and calculated again from other starts, with twice the search. Of 63 main-group ones, 59 kept their ionisation energies and adiabatic affinity within 0.05 eV (about 0.5% of an ionisation energy), and in 1 a value changed by over 0.2 eV or only one search found the ion. Of 57 with a transition metal, 54 kept their ionisation energies and adiabatic affinity within 0.05 eV (about 0.5% of an ionisation energy), and in none a value changed by over 0.2 eV or only one search found the ion.", "check_in_a_second_code": "Psi4 1.11 repeated ωB97M-V's single points for 56 small molecules drawn at random, from its own first guess and with no search for the electronic state. Of 99 adiabatic ionisation energies and affinities, 88 agree within 0.02 eV (about 0.2% of an ionisation energy, or 1% of an affinity), and 9 differ by over 0.1 eV. In 8 of those Psi4's total energies are the higher, as they would be if it stopped in a higher state. The median difference is 0.3 meV. ", "doubts": ["Some of these results are doubtful; see the notes after them."], "ionisation": {"vertical_ionisation_energy": {"eV": {"ωB97M-V": 9.73, "PBE0-D3(BJ)": 9.38, "r²SCAN-D4": 8.83, "B2GP-PLYP-D3(BJ)": 9.93}, "agreement": "They agree on its sign, and span 1.10 eV (11% of ωB97M-V's).", "of_which_eV": {"spin–orbit": 0.0}}, "adiabatic_ionisation_energy": {"eV": {"ωB97M-V": 8.12, "PBE0-D3(BJ)": 7.88, "r²SCAN-D4": 7.41, "B2GP-PLYP-D3(BJ)": 8.24}, "agreement": "They agree on its sign, and span 0.83 eV (10% of ωB97M-V's).", "of_which_eV": {"zero-point": 0.02, "spin–orbit": 0.0}}, "the_ion's_relaxation_from_the_neutral's_structure_in_ωB97M-V_eV": -1.64, "the_orbital_that_is_emptied_in_ωB97M-V": {"percent_on": {"O 2p": 63, "Mn 3d": 32}, "rms_radius_Å": 1.6, "without_that_electron_it_is_a": "quintet"}}, "attachment": {"adiabatic_electron_affinity": {"eV": {"ωB97M-V": 0.22, "PBE0-D3(BJ)": 0.33, "r²SCAN-D4": 0.4, "B2GP-PLYP-D3(BJ)": 0.3}, "agreement": "They agree on its sign, and span 0.18 eV (82% of ωB97M-V's).", "of_which_eV": {"zero-point": 0.04, "spin–orbit": 0.0}}, "anion's_vertical_detachment_energy": {"eV": {"ωB97M-V": 1.36, "PBE0-D3(BJ)": 1.49, "r²SCAN-D4": 1.56, "B2GP-PLYP-D3(BJ)": 1.44}, "agreement": "They agree on its sign, and span 0.20 eV (15% of ωB97M-V's).", "of_which_eV": {"spin–orbit": 0.0}}, "the_extra_electron's_orbital_in_the_relaxed_anion_in_ωB97M-V": {"percent_on": {"Mn 4s": 61, "O 2p": 8, "beyond the free atoms' filled and partly filled shells": 27}, "rms_radius_Å": 2.2, "without_that_electron_it_is_a": "sextet"}, "notes": ["At the neutral's structure, Mn(OAc)2⁻ isn't bound in these calculations, so no vertical affinity is given."]}, "breaking": {"a_threshold_is": "The least energy that an electron has to bring, for two parts at rest in their lowest forms. An ion can appear later than that, since no barrier or rate of breaking is calculated, and attachment happens only at the molecule's resonances, which aren't calculated either. A negative threshold means that the step gives out energy. To break a bond into neutrals or an ion pair, an electron usually has to excite the molecule first, which can take several eV more than the energy given. Only the breaks that are listed were calculated, and another, such as one within a ligand or the loss of H2 or HX, may need less.", "breaks": [{"parts": [{"species": "Mn(OAc)", "name": "(acetato)manganese", "spins": {"Mn(OAc)": "septet", "Mn(OAc)⁺": "sextet", "Mn(OAc)⁻": "sextet"}, "in_ωB97M-V_eV": {"adiabatic ionisation energy": 6.94, "adiabatic electron affinity": 0.9}}, {"species": "OAc", "name": "the neutral radical of the acetato ligand", "spins": {"OAc": "doublet", "OAc⁺": "singlet", "OAc⁻": "singlet"}, "in_ωB97M-V_eV": {"adiabatic ionisation energy, to OAc⁺ (rearranged)": 7.61, "adiabatic electron affinity": 3.23}, "notes": ["OAc⁺ has 1 stretched or broken C–C bond (2.47 Å) and 1 new C–O contact at a bonding distance (1.56 Å).", "In the search's def2-SVP, the lowest form with the neutral's bonds is a triplet 3.3 eV higher, which may not be a minimum."]}], "thresholds": [{"bond dissociation energy at 0 K": "Mn(OAc)2 → Mn(OAc) + OAc", "eV": {"ωB97M-V": 4.98, "PBE0-D3(BJ)": 4.61, "r²SCAN-D4": 4.44, "B2GP-PLYP-D3(BJ)": 4.83}, "agreement": "They agree on its sign, and span 0.54 eV (11% of ωB97M-V's).", "of_which_eV": {"zero-point": -0.12, "spin–orbit": 0.0}}, {"dissociative ionisation": "e⁻ + Mn(OAc)2 → Mn(OAc)⁺ + OAc + 2 e⁻", "eV": {"ωB97M-V": 11.92, "PBE0-D3(BJ)": 11.66, "r²SCAN-D4": 11.57, "B2GP-PLYP-D3(BJ)": 11.86}, "agreement": "They agree on its sign, and span 0.35 eV (3% of ωB97M-V's).", "of_which_eV": {"zero-point": -0.11, "spin–orbit": 0.0}, "dissociation_energy_of_Mn(OAc)2⁺_into_these_in_ωB97M-V_eV": 3.8}, {"dissociative ionisation": "e⁻ + Mn(OAc)2 → Mn(OAc) + OAc⁺ (rearranged) + 2 e⁻", "eV": {"ωB97M-V": 12.59, "PBE0-D3(BJ)": 12.48, "r²SCAN-D4": 12.46, "B2GP-PLYP-D3(BJ)": 12.45}, "agreement": "They agree on its sign, and span 0.14 eV (1% of ωB97M-V's).", "of_which_eV": {"zero-point": -0.02, "spin–orbit": 0.0}, "dissociation_energy_of_Mn(OAc)2⁺_into_these_in_ωB97M-V_eV": 4.47}, {"dissociative attachment": "e⁻ + Mn(OAc)2 → Mn(OAc)⁻ + OAc", "eV": {"ωB97M-V": 4.07, "PBE0-D3(BJ)": 3.97, "r²SCAN-D4": 3.92, "B2GP-PLYP-D3(BJ)": 4.04}, "agreement": "They agree on its sign, and span 0.15 eV (4% of ωB97M-V's).", "of_which_eV": {"zero-point": -0.13, "spin–orbit": 0.0}, "dissociation_energy_of_Mn(OAc)2⁻_into_these_in_ωB97M-V_eV": 4.29}, {"dissociative attachment": "e⁻ + Mn(OAc)2 → Mn(OAc) + OAc⁻", "eV": {"ωB97M-V": 1.75, "PBE0-D3(BJ)": 1.59, "r²SCAN-D4": 1.58, "B2GP-PLYP-D3(BJ)": 1.67}, "agreement": "They agree on its sign, and span 0.17 eV (10% of ωB97M-V's).", "of_which_eV": {"zero-point": -0.08, "spin–orbit": 0.0}, "dissociation_energy_of_Mn(OAc)2⁻_into_these_in_ωB97M-V_eV": 1.96}, {"ion pair": "e⁻ + Mn(OAc)2 → Mn(OAc)⁺ + OAc⁻ + e⁻", "eV": {"ωB97M-V": 8.69, "PBE0-D3(BJ)": 8.64, "r²SCAN-D4": 8.7, "B2GP-PLYP-D3(BJ)": 8.7}, "agreement": "They agree on its sign, and span 0.06 eV (1% of ωB97M-V's).", "of_which_eV": {"zero-point": -0.07, "spin–orbit": 0.0}}]}], "notes": ["In ωB97M-V the lowest dissociative ionisation here is e⁻ + Mn(OAc)2 → Mn(OAc)⁺ + OAc + 2 e⁻, at 11.92 eV. It's the lowest in the other methods too.", "In ωB97M-V the lowest dissociative attachment here is e⁻ + Mn(OAc)2 → Mn(OAc) + OAc⁻, at 1.75 eV. It's the lowest in the other methods too."]}, "structures": [{"species": "Mn(OAc)2", "spin": "sextet", "⟨S²⟩_in_ωB97M-V": 8.75, "in_ωB97X-D3(BJ)": {"parts": [{"part": "Mn", "count": 1, "Hirshfeld_charge_e": 0.57, "Hirshfeld_spin": 4.69}, {"part": "OAc", "count": 2, "distances_Å": {"Mn–O": [2.1, 2.104]}, "Hirshfeld_charge_e": -0.28, "Hirshfeld_spin": 0.15}], "angles_degrees": {"O–Mn–O": [63, 136, 137]}, "zero_point_energy_eV": 2.797, "atoms_Å": "Mn 0.000 0.000 0.000; O 0.530 1.944 0.605; C -0.229 1.809 1.619; C -0.402 2.930 2.606; O -0.862 0.715 1.777; H -0.424 2.529 3.628; H -1.375 3.409 2.414; H 0.394 3.676 2.493; O 1.005 -1.740 -0.623; C 0.222 -1.804 -1.625; C 0.333 -2.931 -2.614; O -0.677 -0.913 -1.767; H 0.104 -2.570 -3.626; H 1.329 -3.388 -2.572; H -0.419 -3.692 -2.350"}}, {"species": "Mn(OAc)2⁺", "spin": "quintet", "⟨S²⟩_in_ωB97M-V": 6.06, "spins_relaxed": ["singlet", "triplet", "quintet", "septet"], "starts_relaxed": {"by the learned potential": 32, "by DFT": 5}, "in_ωB97X-D3(BJ)": {"parts": [{"part": "Mn", "count": 1, "Hirshfeld_charge_e": 0.77, "Hirshfeld_spin": 3.89}, {"part": "OAc", "count": 2, "distances_Å": {"Mn–O": [1.907, 1.908]}, "Hirshfeld_charge_e": 0.11, "Hirshfeld_spin": 0.06}], "angles_degrees": {"O–Mn–O": [69, 111, 180]}, "zero_point_energy_eV": 2.821, "atoms_Å": "Mn 0.000 0.000 0.000; O 0.705 1.671 0.592; C -0.204 1.713 1.507; C -0.356 2.831 2.459; O -0.985 0.686 1.482; H -0.779 2.466 3.405; H -1.068 3.548 2.016; H 0.606 3.339 2.607; O 0.985 -0.685 -1.484; C 0.203 -1.712 -1.508; C 0.318 -2.803 -2.496; O -0.706 -1.670 -0.593; H 1.356 -2.894 -2.842; H -0.058 -3.742 -2.069; H -0.317 -2.535 -3.359"}}, {"species": "Mn(OAc)2⁻", "spin": "septet", "⟨S²⟩_in_ωB97M-V": 12.0, "spins_relaxed": ["singlet", "triplet", "quintet", "septet"], "electronic_energies_of_other_low_spins_over_this_one_eV": {"quintet": {"ωB97M-V": -0.11, "PBE0-D3(BJ)": 0.2, "r²SCAN-D4": 0.25, "B2GP-PLYP-D3(BJ)": 0.25}}, "starts_relaxed": {"by the learned potential": 48, "by DFT": 6}, "in_ωB97X-D3(BJ)": {"parts": [{"part": "Mn", "count": 1, "Hirshfeld_charge_e": 0.03, "Hirshfeld_spin": 5.67}, {"part": "OAc", "count": 2, "distances_Å": {"Mn–O": [2.188, 2.349]}, "Hirshfeld_charge_e": -0.51, "Hirshfeld_spin": 0.17}], "angles_degrees": {"O–Mn–O": [58, 91, 101, 132]}, "zero_point_energy_eV": 2.761, "atoms_Å": "Mn 0.000 0.000 0.000; O 1.173 1.332 1.281; C 0.156 2.011 1.627; C 0.373 3.208 2.540; O -1.002 1.738 1.221; H 0.751 4.045 1.930; H 1.134 2.975 3.300; H -0.569 3.514 3.015; O 1.722 -0.025 -1.601; C 1.019 0.790 -2.248; C 1.538 1.361 -3.560; O -0.117 1.183 -1.836; H 1.909 2.381 -3.373; H 2.362 0.750 -3.954; H 0.722 1.430 -4.294"}}], "notes_on_the_results": {"doubts": ["The methods disagree on the spin of Mn(OAc)2⁻: the quintet is lower in ωB97M-V, by up to 0.11 eV. The relaxed Mn(OAc)2⁻ is taken as the septet in every method.", "In the reference determinant of B2GP-PLYP-D3(BJ), Mn(OAc)2⁺ at the neutral's structure is a mixture of spins (⟨S²⟩ is 6.77, against 6.00 for a pure quintet), which makes B2GP-PLYP-D3(BJ) less sure."]}, "run_times": ["ωB97X-D3(BJ) relaxations of a neutral species, with its vibrations, and its single points in four functionals and with spin–orbit coupling, and its ions at that structure, its Hartree–Fock orbitals and its dipole in small fields, in PySCF (15 atoms): 1,467 s on 8 vCPUs (AMD EPYC).", "search over the ions' shapes, conformers and spins, with the learned potential OrbMol-v2, 3 runs (7 to 15 atoms): 53 to 83 s each on 4 vCPUs (AMD EPYC).", "ωB97X-D3(BJ) relaxations of a cation, with its vibrations, and its single points in four functionals and with spin–orbit coupling, in PySCF (15 atoms): 2,112 s on 8 vCPUs (AMD EPYC).", "ωB97X-D3(BJ) relaxations of an anion, with its vibrations, and its single points in four functionals and with spin–orbit coupling, in PySCF (15 atoms): 3,752 s on 8 vCPUs (Intel Xeon).", "ωB97X-D3(BJ) relaxations of a neutral species, with its vibrations, and its single points in four functionals and with spin–orbit coupling, and its ions at that structure, its Hartree–Fock orbitals and its dipole in small fields, in PySCF, 2 runs (7 to 8 atoms): 346 to 1,136 s each on 4 vCPUs (AMD EPYC).", "ωB97X-D3(BJ) relaxations of a cation, with its vibrations, and its single points in four functionals and with spin–orbit coupling, in PySCF, 2 runs (7 to 8 atoms): 206 to 871 s each on 4 vCPUs (AMD EPYC).", "ωB97X-D3(BJ) relaxations of an anion, with its vibrations, and its single points in four functionals and with spin–orbit coupling, in PySCF, 2 runs (7 to 8 atoms): 265 to 1,380 s each on 4 vCPUs (AMD EPYC)."]}